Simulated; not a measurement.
{"layers_of": "C6H6", "formula": "C6H6", "series": "Only the coverage changes.", "abbreviations": {"C6H6": "benzene, C6H6"}, "face": "β-Mo₂N(001)", "about": "Part of a network of reactions for the thermal atomic layer deposition of Mo2N on itself. The slab was cut from the crystal at rev-vdW-DF2's lattice (a = 4.244, c = 7.987 Å), and is 10.3 Å thick, with its lowest 67% of atoms held and Mo and N outermost. In rev-vdW-DF2 it had the lowest surface energy of 12 endings with the film's own formula, of 8 low-index faces that aren't polar, each in its smallest cell. In rev-vdW-DF2's tests of this slab with Cl, CO and an adatom, a finer k-mesh than the energies' moved an energy of adsorption by up to 0.03 eV (1.3%), a wider cell (where the site was the same) by 0.01 eV (0.4%), and more held layers by 0.01 eV (0.6%), where the percentages are of those energies' mean size. In rev-vdW-DF2 3.5% of the bulk crystal's phonon modes are imaginary, down to 125i cm⁻¹, so it may distort, though this slab didn't. By that functional's static energies this ending would take up more N wherever the film is stable, so a lone fragment here binds to a face that would probably be partly covered. Vibrations are taken on a rigid slab, so by the reduced mass the stretch of a bond to one of its N, other than H's, can be a quarter or more too low. The film is taken to be this form of the crystal, though it may grow in another, or be amorphous.", "method": "Plane-wave PAW DFT in our DFT code. rev-vdW-DF2 made the structures and vibrations, from starts that learned potentials proposed, and r²SCAN+rVV10, optB88-vdW and RPBE are single points on those structures. optB88-vdW is close kin to rev-vdW-DF2, so their agreement shows little. RPBE has no dispersion, so it binds large fragments too weakly, to the slab and to each other. A star marks what is adsorbed. Energies are electronic, with no zero-point energy unless they say so. PET-MAD ran with D3 dispersion. The slab is Mo108N54, with its lowest 108 atoms held, in a cell of 1.62 nm² by 30 Å, with a dipole correction. Its k-mesh is 2×2 shifted for structures and 2×2 shifted for energies, which are extrapolated from a Gaussian smearing of 0.2 eV. Each energy had a search for lower electronic states. rev-vdW-DF2's also tested for a magnet, and the other methods have spin only where it found one. Each layer is the lowest that was found with every copy whole and touching the slab, and with no atom of the slab over about 1.8 Å from its site. It has to repeat with the cell, so an order that doesn't fit is missed. Copies may not come within bonding distance, of about 1.25 single bonds, except by metal, Si or B atoms, or as bare P. Nothing here tests a layer against breaking up, or against a compound of the film. The cell holds only a few copies, and some counts can't pack evenly in it. So where the binding jumps, and by how much, depends on the cell as well as on the ligand. ", "known_errors": ["Against 9 binding energies of H, O and small molecules on Ru, Rh and Ir, derived from measurements, the mean absolute error was 0.33 eV (29% of the mean size) in rev-vdW-DF2, 0.49 (43%) in r²SCAN+rVV10, 0.33 (29%) in optB88-vdW and 0.29 (25%) in RPBE. In rev-vdW-DF2, all of them were too strong. RPBE's error is mostly that of NH₃ and two alkanes, which it binds too weakly or not at all. In rev-vdW-DF2, 7 differences between them of over 0.2 eV (0.61 on average) were 25% off, and 100% had the right sign. So rev-vdW-DF2 missed our pass mark (0.2 eV and 25%, with differences under 50% off and 85% right in sign). Trends between faces are barely tested. No measured case had a halogen, a precursor or a large ligand, or was on Mo or a compound.", "Against the 7 densest layers seen in vacuum on Ru and Rh, the mean absolute error was 0.10 of a layer (17% of the mean size) in rev-vdW-DF2, 0.14 (23%) in r²SCAN+rVV10, 0.10 (17%) in optB88-vdW and 0.08 (14%) in RPBE. Ours end where one more molecule binds by under 30 kT, partly at assumed temperatures, and Cl's and Br's were 56% and 31% too dense in rev-vdW-DF2, though slow sticking may limit the measured ones. Against 2 measured falls of binding with coverage on Ru, the mean absolute error was 0.18 eV (41% of the mean size) in rev-vdW-DF2, 0.15 (34%) in r²SCAN+rVV10, 0.18 (40%) in optB88-vdW and 0.07 (16%) in RPBE. So rev-vdW-DF2 met our pass mark (20% in the layers, and 0.2 eV and 50% in the falls). No measured case was of a large ligand, or on Mo or a compound.", "For 42 random fragments and faces, a search twice as long from another seed differed by 0.010 eV a copy on average over 216 counts (4% of their mean change with coverage), and 0.24 at worst, where no atom of the slab had moved by over 0.8 Å. Where one had, it was 0.037 eV a copy on average over 69 counts (11% of their mean change with coverage), and 0.23 at worst.", "In 54 random cases with no spin in the narrower cells, VASP's r²SCAN+rVV10 gave the changes in a copy's mean energy with coverage within 0.011 eV of this program's on average (2.4% of their mean size), and 0.05 eV at worst."], "search": "At each count the learned potential PET-MAD began 80 to 144 relaxations, of ordered and random arrangements and of changes to the lowest. Another learned potential also ranked the lowest, with short anneals. DFT relaxed up to 5 of each count, and a lower one may exist.", "reaction": "C6H6(g) → C6H6*", "how_to_read": "A further copy's energy is the mean for those added since the row before. Structures have z from the clean slab's highest atom, and leave out H. Distances between copies leave out H.", "clean_face_in_rev-vdW-DF2": {"sides_Å": [[12.73, 0.0], [0.0, 12.73]], "repeats_of_its_smallest_cell": 9, "work_function_eV": 4.16, "highest_atoms_Å": "Mo 2.13 0.00 -2.16; Mo 2.13 4.24 -2.16; Mo 2.13 8.49 -2.16; Mo 6.38 0.00 -2.16; Mo 6.38 4.25 -2.17; Mo 6.38 8.49 -2.16; Mo 10.62 0.00 -2.16; Mo 10.62 4.24 -2.16; Mo 10.62 8.49 -2.16; N 12.74 0.00 -2.25; N 12.74 4.24 -2.25; N 12.74 8.49 -2.25; N 4.25 0.00 -2.25; N 4.26 4.24 -2.25; N 4.25 8.49 -2.25; N 8.50 0.00 -2.25; N 8.50 4.24 -2.25; N 8.50 8.49 -2.25; Mo 12.74 2.12 -2.05; Mo 12.74 6.37 -2.05; Mo 12.74 10.61 -2.05; Mo 4.25 2.12 -2.05; Mo 4.25 6.37 -2.05; Mo 4.25 10.61 -2.05; Mo 8.50 2.12 -2.05; Mo 8.50 6.37 -2.05; Mo 8.50 10.61 -2.05; Mo 2.13 2.12 -0.35; Mo 2.13 6.37 -0.34; Mo 2.13 10.61 -0.35; Mo 6.38 2.12 -0.34; Mo 6.38 6.37 -0.34; Mo 6.38 10.61 -0.35; Mo 10.62 2.12 -0.34; Mo 10.62 6.37 -0.35; Mo 10.62 10.61 -0.34; N 2.13 0.00 0.00; N 2.13 4.24 0.00; N 2.13 8.49 0.00; N 6.38 0.00 0.00; N 6.38 4.24 0.00; N 6.38 8.49 0.00; N 10.62 0.00 0.00; N 10.62 4.24 0.00; N 10.62 8.49 0.00; Mo 12.74 0.00 -0.26; Mo 12.74 4.24 -0.25; Mo 12.74 8.49 -0.26; Mo 4.25 0.00 -0.25; Mo 4.25 4.24 -0.26; Mo 4.25 8.49 -0.26; Mo 8.50 0.00 -0.26; Mo 8.50 4.24 -0.26; Mo 8.50 8.49 -0.25"}, "layers": [{"copies": 1, "per_nm²": 0.6, "each_further_copy_eV": {"rev-vdW-DF2": -2.56, "r²SCAN+rVV10": -2.88, "optB88-vdW": -2.51, "RPBE": -0.94, "range": "1.94 eV, 87% of their mean size (0.37 eV without RPBE)", "signs": "agree"}, "in_rev-vdW-DF2": {"copies_by_their_bonds": {"C to 1 Mo (×6)": 1}, "bonds_to_the_slab_Å": {"C–Mo": "2.24 to 2.48"}, "mean_bader_charge_e": -0.85, "work_function_eV": 3.94, "largest_move_of_a_slab_atom_Å": 0.4, "structure_Å": "C 3.39 3.55 1.97; C 3.38 4.96 1.98; C 2.12 5.73 1.85; C 0.88 4.94 1.98; C 0.89 3.53 1.98; C 2.14 2.77 1.85"}}, {"copies": 2, "per_nm²": 1.2, "each_further_copy_eV": {"rev-vdW-DF2": -2.59, "r²SCAN+rVV10": -2.9, "optB88-vdW": -2.54, "RPBE": -0.81, "range": "2.09 eV, 95% of their mean size (0.36 eV without RPBE)", "signs": "agree"}, "mean_of_all_copies_eV": {"rev-vdW-DF2": -2.58, "r²SCAN+rVV10": -2.89, "optB88-vdW": -2.52, "RPBE": -0.88}, "in_rev-vdW-DF2": {"copies_by_their_bonds": {"C to 1 Mo (×6)": 2}, "bonds_to_the_slab_Å": {"C–Mo": "2.24 to 2.51"}, "to_the_nearest_other_copy_Å": "3.47", "mean_bader_charge_e": -0.87, "work_function_eV": 3.83, "largest_move_of_a_slab_atom_Å": 0.4, "structure_Å": "C 3.37 3.61 1.96; C 3.33 5.02 1.97; C 2.07 5.76 1.85; C 0.84 4.97 1.97; C 0.87 3.55 1.98; C 2.13 2.81 1.85; C 5.14 13.36 1.96; C 5.18 11.94 1.97; C 6.44 11.21 1.85; C 7.68 12.01 1.97; C 7.64 13.42 1.99; C 6.37 14.16 1.85"}}, {"copies": 3, "per_nm²": 1.9, "each_further_copy_eV": {"rev-vdW-DF2": -2.59, "r²SCAN+rVV10": -2.9, "optB88-vdW": -2.53, "RPBE": -0.6, "range": "2.30 eV, 107% of their mean size (0.37 eV without RPBE)", "signs": "agree"}, "mean_of_all_copies_eV": {"rev-vdW-DF2": -2.58, "r²SCAN+rVV10": -2.9, "optB88-vdW": -2.52, "RPBE": -0.78}, "in_rev-vdW-DF2": {"copies_by_their_bonds": {"C to 1 Mo (×6)": 3}, "bonds_to_the_slab_Å": {"C–Mo": "2.24 to 2.50"}, "to_the_nearest_other_copy_Å": "3.39", "mean_bader_charge_e": -0.89, "work_function_eV": 3.79, "largest_move_of_a_slab_atom_Å": 0.4, "structure_Å": "C 3.41 3.60 1.96; C 3.35 5.01 1.97; C 2.07 5.72 1.85; C 0.85 4.89 1.96; C 0.92 3.48 1.97; C 2.19 2.77 1.85; C 5.09 13.38 1.96; C 5.16 11.97 1.97; C 6.44 11.25 1.85; C 7.66 12.08 1.96; C 7.59 13.49 1.97; C 6.32 14.21 1.85; C 10.68 7.01 1.85; C 11.90 7.84 1.96; C 11.83 9.25 1.97; C 10.56 9.97 1.85; C 9.34 9.14 1.96; C 9.40 7.73 1.97"}}, {"copies": 4, "per_nm²": 2.5, "each_further_copy_eV": {"rev-vdW-DF2": -0.99, "r²SCAN+rVV10": -1.07, "optB88-vdW": -0.97, "RPBE": 1.02, "range": "2.09 eV, 206% of their mean size (0.10 eV without RPBE)", "signs": "differ, but only by RPBE's"}, "mean_of_all_copies_eV": {"rev-vdW-DF2": -2.18, "r²SCAN+rVV10": -2.44, "optB88-vdW": -2.14, "RPBE": -0.33}, "in_rev-vdW-DF2": {"copies_by_their_bonds": {"C to 1 Mo (×6)": 4}, "bonds_to_the_slab_Å": {"C–Mo": "2.25 to 2.59"}, "to_the_nearest_other_copy_Å": "3.44 to 3.49", "mean_bader_charge_e": -0.81, "work_function_eV": 3.72, "largest_move_of_a_slab_atom_Å": 0.39, "structure_Å": "C 3.39 3.61 1.94; C 3.31 5.02 1.96; C 2.03 5.73 1.85; C 0.81 4.90 1.97; C 0.89 3.49 1.99; C 2.17 2.77 1.85; C 5.12 13.37 1.94; C 5.20 11.95 1.96; C 6.48 11.25 1.85; C 7.70 12.08 1.97; C 7.62 13.49 1.99; C 6.34 14.20 1.85; C 9.09 7.64 2.07; C 9.95 6.44 1.87; C 9.22 5.19 2.13; C 7.84 5.12 2.14; C 6.99 6.30 1.93; C 7.72 7.56 2.13; C 0.79 9.42 2.13; C 1.52 10.67 1.93; C 0.67 11.86 2.14; C -0.71 11.78 2.13; C -1.44 10.53 1.87; C -0.59 9.34 2.07"}}, {"copies": 5, "per_nm²": 3.1, "each_further_copy_eV": {"rev-vdW-DF2": 1.74, "r²SCAN+rVV10": 1.64, "optB88-vdW": 1.61, "RPBE": 3.24, "range": "1.63 eV, 79% of their mean size (0.13 eV without RPBE)", "signs": "agree"}, "mean_of_all_copies_eV": {"rev-vdW-DF2": -1.4, "r²SCAN+rVV10": -1.62, "optB88-vdW": -1.39, "RPBE": 0.38}, "in_rev-vdW-DF2": {"copies_by_their_bonds": {"C to 1 Mo (×6)": 3, "C to 1 Mo; C to 2 Mo; H to 1 Mo": 1, "C to 1 Mo (×2); C to 2 Mo": 1}, "bonds_to_the_slab_Å": {"C–Mo": "2.22 to 2.64", "H–Mo": "1.92"}, "to_the_nearest_other_copy_Å": "2.89 to 3.69", "mean_bader_charge_e": -0.65, "work_function_eV": 3.46, "largest_move_of_a_slab_atom_Å": 0.39, "structure_Å": "C 3.70 7.66 2.05; C 2.95 6.44 1.76; C 3.67 5.20 2.07; C 5.05 5.19 2.14; C 5.85 6.40 1.90; C 5.08 7.64 2.13; C 13.24 6.71 3.54; C 12.48 6.89 2.40; C 11.90 5.77 1.69; C 12.26 4.46 2.18; C 13.08 4.32 3.33; C 13.54 5.41 4.03; C 8.44 8.76 2.21; C 9.14 7.97 3.14; C 10.35 8.39 3.67; C 10.93 9.59 3.22; C 10.29 10.41 2.30; C 8.97 10.05 1.81; C 3.37 -0.74 1.98; C 3.41 0.67 1.97; C 2.18 1.48 1.85; C 0.92 0.75 1.96; C 0.87 -0.67 1.95; C 2.10 -1.48 1.84; C 9.90 2.06 1.88; C 9.19 3.33 2.10; C 7.82 3.43 2.08; C 6.94 2.26 1.88; C 7.64 1.00 2.14; C 9.02 0.89 2.11"}}, {"copies": 6, "per_nm²": 3.7, "each_further_copy_eV": {"rev-vdW-DF2": 4.91, "r²SCAN+rVV10": 5.21, "optB88-vdW": 4.54, "RPBE": 3.87, "range": "1.34 eV, 29% of their mean size (0.67 eV without RPBE)", "signs": "agree"}, "mean_of_all_copies_eV": {"r²SCAN+rVV10": -0.48, "optB88-vdW": -0.4, "RPBE": 0.96}, "in_rev-vdW-DF2": {"copies_by_their_bonds": {"C to 1 Mo; C to 2 Mo (×2); H to 1 Mo (×2)": 3, "no bond to the slab": 3}, "bonds_to_the_slab_Å": {"C–Mo": "2.24 to 2.64", "H–Mo": "1.88 to 1.99"}, "to_the_nearest_other_copy_Å": "3.26 to 3.29", "mean_bader_charge_e": -0.46, "work_function_eV": 3.54, "largest_move_of_a_slab_atom_Å": 0.14, "structure_Å": "C 4.77 11.99 3.47; C 3.94 12.19 2.36; C 3.69 11.08 1.47; C 4.66 9.93 1.57; C 4.92 9.60 3.00; C 5.08 10.65 3.86; C 9.04 3.52 3.45; C 8.20 3.72 2.35; C 7.93 2.60 1.47; C 8.90 1.45 1.58; C 9.17 1.13 3.01; C 9.35 2.19 3.86; C 0.53 7.75 3.46; C -0.30 7.96 2.36; C -0.56 6.84 1.47; C 0.41 5.69 1.58; C 0.68 5.36 3.00; C 0.84 6.42 3.86; C 4.49 5.61 3.10; C 4.09 4.34 2.65; C 4.64 3.19 3.22; C 5.58 3.30 4.24; C 5.97 4.56 4.70; C 5.43 5.72 4.12; C 8.78 9.91 3.07; C 8.34 8.65 2.64; C 8.84 7.49 3.24; C 9.78 7.58 4.26; C 10.22 8.84 4.70; C 9.73 10.00 4.10; C 0.29 1.40 3.08; C -0.14 0.15 2.65; C 0.37 -1.02 3.23; C 1.30 -0.93 4.26; C 1.73 0.33 4.71; C 1.23 1.49 4.11"}}], "denser_layers": "With 7 copies DFT's relaxations left no such layer: two copies came within bonding distance (1 start). Beyond 4 in the cell further copies are unbound against C6H6(g) in every method, so those rows are forced packings. A real layer may saturate well before that.", "lower_structures": ["In rev-vdW-DF2, with 5 in the cell, a start in which a copy rose out of contact with the slab ended 1.84 eV a cell lower, so that layer is at best metastable.", "In rev-vdW-DF2, with 6 in the cell, a start in which a copy rose out of contact with the slab ended 7.33 eV a cell lower, so that layer is at best metastable."], "whether_the_methods_agree_on_further_copies": {"margin_eV": 0.05, "on_each_member's_sign": {"agree": 5, "disagree": 1}, "on_each_pair's_order": {"agree": 12, "disagree": 0, "too_close_to_tell": 3}}, "run_times": ["a search for a fragment's layers with the learned potential PET-MAD (246 atoms): 6,833 s on 16 vCPUs (AMD EPYC).", "anneals by molecular dynamics, and relaxations with a learned potential, and not DFT, 7 runs (174 to 246 atoms): 104 to 165 s each on one shared H100.", "relaxations with a learned potential, and not DFT, 7 runs (174 to 246 atoms): 1 to 3 s each on one shared H100.", "rev-vdW-DF2 relaxation of a slab in our DFT code, 28 runs (162 to 246 atoms): 295 to 2,206 s each on 16 vCPUs (AMD EPYC, Intel Xeon).", "a run of our DFT code that needed more memory (174 atoms): 578 s on 16 vCPUs (AMD EPYC).", "rev-vdW-DF2 single point on a slab in our DFT code, with a search for lower electronic states (174 atoms): 818 s on 32 vCPUs (Intel Xeon).", "r²SCAN+rVV10 single point on a slab in our DFT code, with a search for lower electronic states, 7 runs (162 to 234 atoms): 311 to 1,502 s each on 16 vCPUs (AMD EPYC, Intel Xeon).", "optB88-vdW single point on a slab in our DFT code, with a search for lower electronic states, 7 runs (162 to 234 atoms): 121 to 253 s each on 16 vCPUs (AMD EPYC, Intel Xeon).", "RPBE single point on a slab in our DFT code, with a search for lower electronic states, 7 runs (162 to 234 atoms): 101 to 286 s each on 16 vCPUs (AMD EPYC, Intel Xeon).", "rev-vdW-DF2 single point on a slab in our DFT code, with a search for lower electronic states, 7 runs (162 to 234 atoms): 199 to 1,580 s each on 16 vCPUs (AMD EPYC, Intel Xeon)."]}